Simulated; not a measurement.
{"formula": "V2InC", "space_group": "P6_3/mmc", "property": "optical response and colour of a metal", "method": {"name": "r²SCAN", "program": "dft", "known_error": "In our tests on 21 metals, its reflectance near 633 nm missed the measured one by 4 percentage points in the median, but by 19 to 28 in copper, TiN and AuAl₂, and in an earlier test by 38 in VN."}, "notes": ["The spectrum is that of independent particles, without local fields or spin–orbit coupling. The free electrons' damping isn't calculated, but taken as 0.1 eV. The transitions between bands are smeared by 0.1 eV, and their lifetimes, which would smooth peaks and dips, are left out.", "A reflectance is a flat surface's at normal incidence, and the colour is that of its mirror reflection in daylight. They and ε are means over polarisations. The film is free-standing and has that mean ε, and the sunlight is AM1.5G. The sphere is far smaller than the wavelength, and a value for a range is a mean over photon energy.", "The lowest plasmon is taken as the first energy at which ε₁ rises through zero with an ε₂ under 2, or under 5 if that zero is sharp. The strongest peak of energy loss can lie far higher. Over 8 eV ε₁ often grazes zero, so the plasmon can be many eV wide, and another zero could have counted. Its energy hasn't been tested against measurement."], "structure": {"cell": {"a": 3.007, "c": 13.527}, "sites": [["V", "4f", "1/3", "2/3", 0.5776], ["In", "2c", "1/3", "2/3", 0.25], ["C", "2a", 0, 0, 0]], "relaxed_in": "r²SCAN", "starting_structure": "a calculated one from the Materials Project"}, "values": {"unscreened_plasma_energy_of_free_electrons_eV": 3.66, "least_unscreened_plasma_energy_over_polarisations_eV": 3.13, "polarisation_of_plasmon_and_onset": "across c", "lowest_plasmon_eV": 12.89, "interband_onset_eV": null, "reflectance_percent": {"450 nm": 51, "550 nm": 52, "633 nm": 55, "650 nm": 55}, "permittivity_at_633_nm": {"ε1": 8.5, "ε2": 27}, "interband_ε2": {"0.5 eV": 30, "0.75 eV": 39, "1 eV": 22, "1.25 eV": 15, "1.5 eV": 17, "2 eV": 27, "3 eV": 15, "5 eV": 12}, "colour_CIELAB": {"L*": 78, "a*": 1, "b*": 2, "C*": 2}, "sunlight_absorbed_by_an_opaque_piece_percent": 48, "daylight_through_a_10_nm_film_percent": 19, "width_of_hyperbolic_range_eV": 0.0, "absorption_of_a_small_sphere_in_water_um2_per_um3": {"400 to 700 nm": 12, "700 to 1350 nm": 4.8}, "mean_interband_ε2_from_800_to_2500_nm": 24}, "ground_state": {"method": "r²SCAN", "program": "dft", "energy_above_hull_meV_per_atom": 0, "magnetic_order": "none"}, "notes_on_the_results": {"notes": ["The free electrons' plasma energy is 3.66 eV (3.9 across c and 3.1 along c). The plasmon is given for light polarised across c, where the crystal conducts best. That polarisation's ε₁ first rises through zero at 1.12 eV, but with an ε₂ of 19 that is too damped to count as a plasmon. The lowest zero that is sharp, or has little loss, is the plasmon at 12.89 eV.", "Up to 8 eV, the mean ε₂ of the transitions between bands has local peaks of 40 at 0.7 eV, 26 at 1.9 eV and 24 at 4.4 eV. For light polarised across c, the ε₂ of the transitions between bands is already over 1 at 0.3 eV, the lowest energy that is looked at, so no onset is given. A clear window, in which it stays under 1 just above the plasmon, is looked for only where the plasmon lies under 5 eV.", "At 633 nm, depending on the polarisation, it reflects 54% across c and 57% along c, a contrast of 3 points.", "Between 0.5 and 5 eV, a small sphere of it in water absorbs with its most prominent peak at 3.43 eV, where its cross-section for each volume is 26 μm² per μm³ and ε is 2.2 + 8.2i for the polarisation that absorbs most. By 5 eV that cross-section has risen further, to 43. The sphere's plasmon needs ε₁ near −3.5 and a small ε₂.", "From 2.39 eV to 3.14 eV, ε₁ is negative for one polarisation and positive for another, and that is the widest of several such stretches. But to count as hyperbolic it has to be larger in size than ε₂ in both, and no such range is 0.05 eV wide. Within that stretch it comes nearest at 2.69 eV, where ε is 3.9 + 19i across c and −3.3 + 16i along c."]}, "run_times": {"this_property": ["r²SCAN single point with independent-particle optics (8 atoms, 784 k-points, 99 bands, k·p interpolation between the k-points): 73 s on 4 vCPUs (AMD EPYC)."]}}